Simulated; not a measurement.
{"formula": "CdGa4As4Se", "space_group": "R3m", "property": "doping limits", "method": {"name": "r²SCAN supercells of the charged native defects, at one k-point, corrected for their size, and set against HSE06's band edges", "program": "VASP 6.6.1, with our DFT code for the band edges and the permittivity, and pydefect 0.10.1 for the correction", "known_error": "Where two crystals' limits differed by 0.75 eV or more, the one with the lower value had reached the higher measured carrier density in 26 of 26 p-type pairs, mostly against three oxides, and 36 of 47 n-type ones, and in wide gaps the limits can be too hopeful by 0.7 eV or more."}, "notes": ["A limit is the Fermi level at which the first of these native defects costs nothing, and says nothing of whether a dopant dissolves or is shallow."], "values": {"host_band_gap_eV": 1.11, "p_type_limit_above_valence_band_eV": -0.1, "n_type_limit_below_conduction_band_eV": -0.31, "growth_for_these_limits": "the best for each doping"}, "structure": {"cell": {"a": 4.042, "c": 50.452}, "sites": [["Cd", "3a", 0, 0, 0], ["Ga", "3a", 0, 0, 0.1964], ["Ga", "3a", 0, 0, 0.4004], ["Ga", "3a", 0, 0, 0.5941], ["Ga", "3a", 0, 0, 0.7984], ["As", "3a", 0, 0, 0.0513], ["As", "3a", 0, 0, 0.2453], ["As", "3a", 0, 0, 0.4493], ["As", "3a", 0, 0, 0.8473], ["Se", "3a", 0, 0, 0.6422]], "relaxed_in": "r²SCAN", "starting_structure": "a calculated one from the Materials Project"}, "ground_state": {"method": "r²SCAN", "program": "our DFT code", "energy_above_hull_meV_per_atom": 24, "magnetic_order": "none"}, "notes_on_the_results": {"notes": ["The limits are from vacancies of Cd, Ga, As and Se; interstitial Cd, Ga, As and Se; the antisites Se on As, Se on Cd, Se on Ga, As on Cd, As on Ga, Cd on Se, Cd on As, Ga on Se, Ga on Cd, As on Se, Cd on Ga and Ga on As. Of the sites of Ga and As, only three each were calculated. Net charges are in brackets, with any spin. With its electrons paired, each is taken at its usual charges, or, if it has none, at growing charges of both signs, up to one that is too great for it, and beyond 4 only as far as its ions' full charges lead. Unpaired electrons are tried where one of those states has a level for them. A listed state needn't be the defect's stable one anywhere in the gap, and at a high charge may include carriers that the host traps beside it. The supercell has 70 atoms, and its images lie 10.7 Å apart. There, at one mean-value k-point, away from Γ, VASP relaxed 159 defect structures with PBEsol, and then, with r²SCAN, each defect's best at each charge that it held. A relaxation stops, often at its first step in the second functional, once it is predicted to gain under 4 meV more in the first or 8 meV in the second, and that gain is counted. One that runs out of steps may have up to 50 meV left. The size correction (after Kumagai and Oba) uses a static permittivity of 13.3 to 13.4 by axis.", "Aligned by the mean electrostatic potential, HSE06's valence-band top lies 0.16 eV below r²SCAN's, and its conduction-band bottom 0.22 eV above r²SCAN's, whose gap is 0.73 eV with the supercell's settings. The chemical potentials are bounded by the crystal's competing phases, calculated in our DFT code with r²SCAN at 0 K. Any lower form of its own formula is ignored. These energies put the crystal 24 meV per atom above its competing phases of other formulas, which is within the functional's error, so it is taken as level with them, which narrows the chemical potentials' range or fixes them.", "p-type limit: −0.10 eV, counted from the valence-band top into the gap, and so inside the band. Only with the Fermi level there would Ga on Cd (+) cost nothing. By HSE06's edges that is too near the edge to tell whether p-type doping is hindered. This is with chemical potentials, counted from the elements at 0 K, of −0.23 eV for Cd, −0.80 eV for Ga, −0.11 eV for As and −1.30 eV for Se, in equilibrium with solid GaAs from the Materials Project, solid CdSe from the Materials Project, solid Cd₃As₂ from the Materials Project and solid CdAs₂ from the Materials Project.", "In that growth, with the Fermi level at the valence-band top, the formation energies, in the order in which the donors would pin it, are 0.10 eV for Ga on Cd (+), 0.14 eV for Se on As (+), 0.30 eV for As on Ga (2+), 1.00 eV for the Se vacancy (2+), 1.07 eV for interstitial Cd (2+), 1.13 eV for Cd on Se (2+), 2.16 eV for the As vacancy (3+), 2.17 eV for Cd on As (3+), 0.74 eV for As on Ga (+, spin 1/2), 2.52 eV for Ga on Se (3+), 2.58 eV for interstitial Ga (3+), 2.73 eV for interstitial As (3+), 2.22 eV for Cd on As (2+, spin 1/2), 2.24 eV for interstitial Ga (2+, spin 1/2), 2.51 eV for interstitial As (2+, spin 1/2), 2.51 eV for Ga on Se (2+, spin 1/2), 2.53 eV for the As vacancy (2+, spin 1/2), 2.68 eV for Se on Ga (2+, spin 1/2), 1.46 eV for Cd on Se (+, spin 1/2), 1.91 eV for interstitial Cd (+, spin 1/2), 1.91 eV for As on Cd (+), 2.12 eV for interstitial Ga (+), 2.12 eV for Ga on Se (+), 2.27 eV for interstitial As (+), 2.35 eV for the As vacancy (+), 4.89 eV for Se on Cd (2+), 2.57 eV for Cd on As (+) and 2.67 eV for Se on Ga (+). Where a defect costs more at a greater charge, by these energies it never takes that charge with the Fermi level in the gap. Ga on Cd (+) has 3 Se at 2.44 Å and 1 As at 2.50 Å, where Cd had 1 As at 2.59 Å and 3 Se at 2.64 Å.", "n-type limit: −0.31 eV, counted from the conduction-band bottom into the gap, and so inside the band. Only with the Fermi level there would the Cd vacancy (2−), Ga on As (2−) and Cd on Ga (−) cost nothing. This is with chemical potentials, counted from the elements at 0 K, of −0.05 eV for Cd, −0.05 eV for Ga, −0.85 eV for As and −1.48 eV for Se, in equilibrium with solid GaAs from the Materials Project and solid CdSe from the Materials Project.", "In that growth, with the Fermi level at the conduction-band bottom, the formation energies, in the order in which the acceptors would pin it, are 0.62 eV for the Cd vacancy (2−), 0.62 eV for Ga on As (2−), 0.31 eV for Cd on Ga (−), 0.74 eV for the Se vacancy (2−), 0.39 eV for As on Se (−), 0.61 eV for the Se vacancy (−, spin 1/2), 1.98 eV for the Ga vacancy (3−), 0.92 eV for Ga on As (−, spin 1/2), 2.89 eV for the As vacancy (3−), 2.02 eV for the As vacancy (2−, spin 1/2), 2.34 eV for the Ga vacancy (2−, spin 1/2), 3.57 eV for Cd on As (3−), 2.56 eV for Cd on As (2−, spin 1/2), 1.40 eV for Ga on Se (−), 3.01 eV for Cd on Se (2−), 1.59 eV for the Cd vacancy (−, spin 1/2), 2.07 eV for the As vacancy (−), 2.22 eV for Cd on Se (−, spin 1/2), 2.30 eV for Cd on As (−), 6.98 eV for interstitial As (3−), 5.04 eV for interstitial Se (2−), 6.27 eV for interstitial As (2−, spin 1/2) and 3.67 eV for interstitial As (−). Where a defect costs more at a greater charge, by these energies it never takes that charge with the Fermi level in the gap. Around the Cd vacancy (2−), its nearest As (at first 2.59 Å away) moves about 0.25 Å inwards, and its 3 nearest Se (at first 2.64 Å away) move about 0.3 Å inwards.", "The Se vacancy (+), Se on Cd (4+), Se on Cd (+), Se on Cd (3+), Se on Ga (3+), As on Cd (3+), As on Cd (2+), Cd on Se (4+), Cd on Se (3+), Cd on As (5+), Cd on As (4+), Ga on Se (5+) and Ga on Se (4+) are left out, since each doesn't hold that charge here, and takes electrons from the valence band or from distant atoms. Interstitial Se (−), Cd on Se (4−), Cd on Se (3−), Ga on Se (3−), Ga on Se (2−) and Ga on Cd (−) are left out, since each doesn't hold that charge here, and gives electrons to the conduction band or to distant atoms. Whether a defect holds a charge was tested only in PBEsol or r²SCAN, so a state that is left out might be held with the Fermi level between r²SCAN's band edge and HSE06's. Both limits lie beyond r²SCAN's own band edges, so such a state could pin the Fermi level sooner. A hole or an electron in a wide orbital that is made of a band's own states is taken to move with that band's edge from r²SCAN to HSE06. The formation energies above include that change, which is 0.33 eV for interstitial Ga (3+), 0.16 eV for interstitial Ga (2+, spin 1/2), 0.65 eV for Se on Cd (2+), 0.16 eV for Ga on Se (2+, spin 1/2), 0.16 eV for the Cd vacancy (−, spin 1/2), 0.16 eV for the Ga vacancy (2−, spin 1/2), 0.44 eV for Cd on Se (2−), 0.22 eV for Cd on Se (−, spin 1/2) and 0.44 eV for Cd on As (3−).", "The remaining notes are on the crystal's structure and ground state.", "At its size, the gap in r²SCAN is typically 20 to 40% too narrow, by our tests, and can be under half the real one."]}, "run_times": {"this_property": ["Our DFT code, r²SCAN single point (10 atoms, 49 k-points): 10 s on 4 vCPUs (AMD EPYC).", "Our DFT code, HSE06 single point with band energies (10 atoms, 100 k-points, bands at 1 k-point): 60 min on 16 vCPUs (AMD EPYC).", "Our DFT code, r²SCAN single point with band energies (10 atoms, 100 k-points, bands at 4 k-points): 12 s on 4 vCPUs (AMD EPYC).", "Our DFT code, r²SCAN DFPT Γ-point phonons, permittivity and Born charges with their ground state (10 atoms, 196 k-points, further k-points of its own for the field's response): 2.5 min on 16 vCPUs (AMD EPYC).", "pydefect, finite-size charge corrections, 212 runs: 1 to 4 s each on 4 vCPUs, summing to 7.4 min.", "Its runs, timed or not, include those on the perfect crystal, and any on an element, but not those behind its hull of competing phases."]}}